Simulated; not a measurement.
{"formula": "BaSrHfSnO6", "space_group": "F-43m", "property": "Raman spectrum", "method": {"name": "harmonic modes at Γ, from force constants, Born charges and Raman tensors by perturbation theory in r²SCAN, with Placzek's formula for a powder's areas at 532 nm and 300 K, off resonance", "program": "The DFT code, with our own scripts for the modes, their symmetries and their areas", "known_error": "In our tests on 40 insulators, half of 110 measured Raman lines were met within 1.4%, and nine in ten within 7%; none of those crystals had an imaginary mode at Γ."}, "notes": ["Strongest means of largest area. Widths aren't calculated, and a narrow line may stand taller.", "Only a few kinds of bond are examined in naming a mode's motion, so it may also stretch others.", "Polar modes are given at their transverse frequencies, with only the Raman area that is scattered within about 15 cm⁻¹ of those. Their longitudinal and oblique waves scatter at other frequencies, and are left out of the lines, the total and the shares.", "Stability away from Γ wasn't calculated.", "The values leave out spin–orbit coupling.", "The remaining notes are on the crystal's structure and ground state.", "The gap in r²SCAN is typically 20 to 30% too narrow, by our tests."], "caution": "Some of these results are doubtful; see the notes after them.", "values": {"lines_allowed_by_symmetry": 8, "strongest_line_cm-1": null, "strongest_line_percent_of_area": null, "strongest_line_efficiency_1e-9_per_cm_per_sr": null, "total_efficiency_1e-9_per_cm_per_sr": null, "lines": [{"frequency_cm-1": 68, "symmetry": "T2", "area_percent_of_strongest": null, "kinetic_energy_and_motion": "Sr 79%"}, {"frequency_cm-1": 124, "symmetry": "T2", "area_percent_of_strongest": null, "kinetic_energy_and_motion": "Ba 77%"}, {"frequency_cm-1": 223, "symmetry": "T2", "area_percent_of_strongest": null, "kinetic_energy_and_motion": "Hf 51%, O 43%"}, {"frequency_cm-1": 275, "symmetry": "T2", "area_percent_of_strongest": null, "kinetic_energy_and_motion": "Sn 67%, O 25%"}, {"frequency_cm-1": 379, "symmetry": "T2", "area_percent_of_strongest": null, "kinetic_energy_and_motion": "O 99%"}, {"frequency_cm-1": 585, "symmetry": "E", "area_percent_of_strongest": null, "kinetic_energy_and_motion": "O 100%; stretches Hf–O and Sn–O"}, {"frequency_cm-1": 617, "symmetry": "T2", "area_percent_of_strongest": null, "kinetic_energy_and_motion": "O 97%; stretches Sn–O and Hf–O"}, {"frequency_cm-1": 816, "symmetry": "A1", "area_percent_of_strongest": null, "kinetic_energy_and_motion": "O 100%; stretches Hf–O and Sn–O"}], "optical_modes_by_where_symmetry_allows_them": {"Raman": "A1 + E", "Raman and infrared": "6T2", "neither Raman nor infrared": "2T1"}, "mean_electronic_permittivity": 4.05}, "structure": {"cell": {"a": 8.242}, "sites": [["Ba", "4a", 0, 0, 0], ["Sr", "4b", 0.5, 0.5, 0.5], ["Hf", "4c", 0.25, 0.25, 0.25], ["Sn", "4d", 0.75, 0.75, 0.75], ["O", "24g", -0.0008, 0.25, 0.25]], "relaxed_in": "r²SCAN", "starting_structure": "a calculated one from the Materials Project"}, "ground_state": {"method": "r²SCAN", "program": "dft", "energy_above_hull_meV_per_atom": 19, "magnetic_order": "none"}, "notes_on_the_results": {"notes": ["By the unsettled areas, the line of largest area, at 585 cm⁻¹ and of symmetry E, has an efficiency of 38.4 × 10⁻⁹ per cm and steradian, and 53% of the area of all the transverse lines. Together, they have 72.8 × 10⁻⁹ per cm and steradian.", "The line at 816 cm⁻¹ is 69% as strong as the strongest, so the calculation's error could make them change places.", "No strongest line or area counts as a value, since the structure is unstable as calculated.", "An imaginary frequency means that in r²SCAN the crystal would distort along that vibration. Moving the atoms along the vibration at 106i cm⁻¹ would lower the space group to I-4, R3 or Cm, or further, depending on how its components are combined.", "An imaginary mode, T1 at 106i cm⁻¹, isn't Raman-active, and so isn't among the lines."]}, "run_times": {"this_property": ["r²SCAN DFPT Γ-point phonons, permittivity and Born charges with their ground state (10 atoms, 4×4×4 k-mesh, further k-points of its own for the field's response): 55 s on 4 vCPUs (Intel Xeon).", "r²SCAN DFPT Raman tensors and χ⁽²⁾ with their ground state (10 atoms, 3×3×3 k-mesh, 4×4×4 k-mesh for the density and further k-points of its own for the field's response): 19 s on 16 vCPUs (AMD EPYC).", "Together these used 8.7 vCPU-minutes."]}}